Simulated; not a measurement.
{"formula": "TeSeO4", "space_group": "Pmmn", "property": "phonon spectrum", "method": {"name": "harmonic phonons by finite displacements in r²SCAN+rVV10", "program": "Our DFT code for the forces and phonopy 4.13 for the interpolation, with our own scripts for the force constants and sums", "known_error": "In our tests of r²SCAN, 11 of 136 crystals with a measured structure had an imaginary mode, and in 7 crystals whose lowest mode was at 20i to 73i cm⁻¹, VASP's lay within 9 cm⁻¹ of it."}, "notes": ["The force constants are from frozen waves at 8 distinct wavevectors, on a superlattice that is at least 8 Å across.", "The LO–TO splitting is from Born charges and ε∞ found by perturbation theory in our DFT code with r²SCAN.", "The optical frequencies at Γ are without the shift of the longitudinal modes.", "The zone's boundary is listed only where a wave doubles the cell.", "The dispersion's lines are in the reciprocal axes of the conventional cell, and run from Γ up to the wave that doubles the primitive cell. A point with * is interpolated, which is least sure for the lowest branches, and can make a real mode imaginary. At ζ = 0 the longitudinal modes have their shift for that direction. On a superlattice under 10 Å across, a low mode with * can be off by half or more, as one was in our test of HfVGe.", "A negative frequency is an imaginary one.", "Wavevectors q are in the reciprocal axes of the conventional cell.", "The values leave out spin–orbit coupling.", "The remaining notes are on the crystal's structure and ground state.", "The gap in r²SCAN+rVV10 is typically 20 to 30% too narrow, by our tests."], "caution": "Some of these results are doubtful; see the notes after them.", "structure": {"origin_choice": 2, "cell": {"a": 6.686, "b": 6.771, "c": 4.1}, "sites": [["Te", "2a", 0.25, 0.25, 0.2202], ["Se", "2b", 0.25, 0.75, 0.469], ["O", "4e", 0.25, 0.5642, 0.1889], ["O", "4f", 0.0524, 0.25, 0.5445]], "relaxed_in": "r²SCAN+rVV10", "starting_structure": "a calculated one from the Alexandria database"}, "values": {"has_imaginary_modes": true, "most_imaginary_frequency_cm-1": -90, "most_imaginary_at": "Γ", "highest_frequency_cm-1": 837, "optical_frequencies_at_gamma_cm-1": [-90, -70, 70, 75, 85, 98, 107, 129, 150, 168, 171, 176, 181, 192, 229, 271, 282, 286, 293, 306, 348, 403, 417, 469, 479, 600, 612, 622, 623, 670, 760, 820, 824], "highest_longitudinal_frequency_at_gamma_cm-1": 825, "frequencies_at_zone_boundary_cm-1": {"q = (0, 0, 1/2)": [-85, -37, 22, 32, 44, 75, 81, 87, 92, 128, 131, 137, 144, 165, 179, 193, 199, 219, 282, 285, 285, 288, 301, 343, 408, 427, 487, 493, 594, 598, 599, 601, 674, 772, 814, 837], "q = (0, 1/2, 0)": [-78, -78, 55, 55, 58, 58, 96, 96, 135, 135, 143, 143, 169, 169, 197, 197, 274, 274, 281, 281, 310, 310, 327, 327, 414, 414, 480, 480, 623, 623, 657, 657, 788, 788, 812, 812], "q = (0, 1/2, 1/2)": [-51, -51, 38, 38, 78, 78, 110, 110, 127, 127, 128, 128, 146, 146, 200, 200, 272, 272, 283, 283, 300, 300, 321, 321, 420, 420, 490, 490, 600, 600, 654, 654, 742, 742, 812, 812], "q = (1/2, 0, 1/2)": [16, 16, 44, 44, 66, 66, 95, 95, 138, 138, 173, 173, 185, 185, 209, 209, 270, 270, 300, 300, 314, 314, 332, 332, 408, 408, 488, 488, 596, 596, 633, 633, 724, 724, 822, 822], "q = (1/2, 0, 0)": [30, 30, 37, 37, 76, 76, 120, 120, 126, 126, 156, 156, 177, 177, 209, 209, 274, 274, 307, 307, 334, 334, 342, 342, 437, 437, 480, 480, 606, 606, 651, 651, 767, 767, 822, 822], "q = (1/2, 1/2, 1/2)": [51, 51, 67, 67, 88, 88, 117, 117, 120, 120, 161, 161, 211, 211, 243, 243, 286, 286, 309, 309, 316, 316, 322, 322, 419, 419, 488, 488, 616, 616, 655, 655, 764, 764, 793, 793], "q = (1/2, 1/2, 0)": [53, 53, 59, 59, 92, 92, 118, 118, 133, 133, 159, 159, 217, 217, 232, 232, 287, 287, 315, 315, 322, 322, 340, 340, 442, 442, 475, 475, 631, 631, 658, 658, 789, 789, 811, 811]}, "dispersion_cm-1": {"(ζ, 0, 0)": {"ζ = 0": [-70, 0, 0, 0, 70, 75, 85, 98, 107, 129, 150, 153, 171, 176, 181, 192, 229, 254, 282, 286, 293, 306, 348, 403, 417, 452, 469, 479, 600, 612, 623, 670, 760, 770, 820, 824], "ζ = 1/4*": [-17, -17, 58, 60, 73, 81, 87, 97, 122, 139, 154, 163, 164, 182, 186, 230, 257, 271, 271, 283, 307, 319, 344, 387, 404, 459, 475, 479, 602, 610, 631, 666, 763, 768, 818, 827], "ζ = 1/2": [30, 30, 37, 37, 76, 76, 120, 120, 126, 126, 156, 156, 177, 177, 209, 209, 274, 274, 307, 307, 334, 334, 342, 342, 437, 437, 480, 480, 606, 606, 651, 651, 767, 767, 822, 822]}, "(0, ζ, 0)": {"ζ = 0": [-90, -70, 0, 0, 0, 70, 75, 85, 98, 107, 129, 154, 168, 171, 181, 192, 229, 271, 276, 282, 293, 306, 348, 360, 403, 417, 469, 479, 612, 622, 623, 670, 760, 788, 820, 824], "ζ = 1/4*": [-86, -72, 18, 24, 65, 84, 87, 98, 101, 117, 121, 168, 170, 177, 181, 185, 263, 272, 276, 277, 303, 307, 341, 343, 407, 416, 475, 479, 622, 623, 631, 667, 764, 793, 818, 821], "ζ = 1/2": [-78, -78, 55, 55, 58, 58, 96, 96, 135, 135, 143, 143, 169, 169, 197, 197, 274, 274, 281, 281, 310, 310, 327, 327, 414, 414, 480, 480, 623, 623, 657, 657, 788, 788, 812, 812]}, "(0, 0, ζ)": {"ζ = 0": [-90, -70, 0, 0, 0, 70, 75, 85, 98, 107, 129, 150, 168, 171, 176, 183, 192, 229, 271, 282, 286, 293, 306, 348, 407, 417, 469, 509, 600, 612, 622, 623, 670, 793, 824, 825], "ζ = 1/4*": [-83, -54, 21, 22, 61, 64, 75, 79, 106, 128, 142, 144, 145, 150, 178, 191, 193, 224, 276, 285, 285, 290, 304, 346, 408, 423, 476, 503, 597, 605, 611, 612, 672, 782, 816, 834], "ζ = 1/2": [-85, -37, 22, 32, 44, 75, 81, 87, 92, 128, 131, 137, 144, 165, 179, 193, 199, 219, 282, 285, 285, 288, 301, 343, 408, 427, 487, 493, 594, 598, 599, 601, 674, 772, 814, 837]}}, "density_of_states": {"bin_width_cm-1": 50, "percent_of_modes": [4, 13, 11, 10, 6, 10, 11, 0, 5, 6, 0, 0, 8, 4, 1, 3, 5], "percent_imaginary": 1.6}, "mean_frequency_cm-1": null, "zero_point_energy_meV_per_atom": null, "vibrational_entropy_J_per_K_mol_atoms": null, "isochoric_heat_capacity_J_per_K_mol_atoms": null}, "ground_state": {"method": "r²SCAN+rVV10", "program": "our DFT code", "energy_above_hull_meV_per_atom": 94, "magnetic_order": "none"}, "notes_on_the_results": {"notes": ["There are imaginary modes at 4 of the 8 wavevectors that were calculated. The lowest calculated mode is 90i cm⁻¹ at Γ. It has 58% of its kinetic energy on Se and 35% on O, and moves the atoms mostly along a. O moves furthest. So the crystal would distort at 0 K, unless zero-point motion prevents it. Heat can make such a structure stable, which harmonic phonons can't show.", "The sums over the modes don't count as values, since they need every mode to be real. With every imaginary mode, which is 1.6% of all, taken as a real one of the same size, the sums over the zone give a mean frequency of 326 cm⁻¹, a zero-point energy of 60.6 meV per atom, and at 298 K an entropy of 25.2 and a heat capacity of 19.6 J/(K·mol of atoms). The lowest gap in the spectrum runs from 459 to 468 cm⁻¹.", "The remaining notes are on the crystal's structure and ground state.", "The crystal lies 94 meV per atom above another structure of this formula, one from the Materials Project in space group Cc, whose strongest bonds, judged by their lengths, form a three-dimensional network."]}, "run_times": {"this_property": ["Our DFT code, r²SCAN+rVV10 single point (12 atoms, 96 k-points): 14 s on 4 vCPUs (AMD EPYC).", "Our DFT code, r²SCAN+rVV10 single point, 52 runs: from 8 s (12 atoms, 96 k-points) to 17 s (24 atoms, 48 k-points) on 16 vCPUs (AMD EPYC), summing to 11 min.", "Our DFT code, r²SCAN DFPT permittivity and Born charges with their ground state (12 atoms, 54 k-points, 250-point k-mesh for the density and further k-points of its own for the field's response): 25 s on 16 vCPUs (AMD EPYC).", "phonopy, phonon spectrum and thermal properties from given force constants (12 atoms): 2 s on 4 vCPUs (AMD EPYC).", "phonopy, phonon density of states from given force constants (12 atoms): 2 s on 4 vCPUs (AMD EPYC).", "phonopy, phonon dispersion from given force constants (12 atoms): 1 s on 4 vCPUs (AMD EPYC).", "Together these used 3.0 vCPU-hours."]}}